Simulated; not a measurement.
{"formula": "LaGe3", "space_group": "P6_3/mmc", "property": "Bader charges", "method": {"name": "r²SCAN, with Bader's analysis of the density", "program": "our DFT code", "known_error": "In our tests on over 100 crystals, our DFT code's and VASP's mean charges of an element differed by 0.01 e in the median, and by about 0.3 e at most, in perchlorates, where our DFT code's match a calculation with all the electrons."}, "notes": ["A Bader charge is not an oxidation state: in a salt it's usually smaller, and in an alloy it also counts how the atoms share the space.", "Our own script averages the atoms' charges, and gives any maximum of the density on a bond between two like atoms of a non-metal or metalloid to those atoms.", "Electrons between the atoms, as in an electride, count as an atom's unless the density has a maximum there."], "caution": "The crystal's structure or ground state is in some doubt; see the notes after the results.", "values": {"mean_charges_e": {"La": 1.49, "Ge": -0.5}, "mean_basin_volumes_Å3": {"La": 22.4, "Ge": 21.9}}, "structure": {"cell": {"a": 6.427, "c": 4.924}, "sites": [["La", "2c", "1/3", "2/3", 0.25], ["Ge", "6h", 0.8614, 0.7228, 0.25]], "relaxed_in": "r²SCAN", "starting_structure": "a calculated one from the Alexandria database"}, "ground_state": {"method": "r²SCAN", "program": "our DFT code", "energy_above_hull_meV_per_atom": 88, "magnetic_order": "none"}, "notes_on_the_results": {"notes": ["The remaining notes are on the crystal's structure and ground state.", "Another structure of this formula, one built by analogy in space group Cmcm, lies 9 meV per atom below the crystal."]}, "run_times": {"this_property": ["Our DFT code, r²SCAN single point with Bader charges (8 atoms, 640 k-points): 16 s on 4 vCPUs (AMD EPYC)."]}}